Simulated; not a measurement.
{"formula": "VTe2", "space_group": "R-3m", "property": "altermagnetism and spin splitting", "method": {"name": "r²SCAN+rVV10", "program": "dft", "known_error": "Its classing of a given order agreed with a second analysis for all 137 antiferromagnets in our tests, so it is as sure as the calculated order and structure."}, "notes": ["The values leave out spin–orbit coupling.", "The remaining notes are on the crystal's structure and ground state.", "r²SCAN+rVV10 can give a metal moments that are too large, or that the real one lacks, and can choose the wrong order."], "caution": "Some of these results are doubtful; see the notes after them.", "structure": {"cell": {"a": 3.618, "c": 82.852}, "sites": [["V", "6c", 0, 0, 0.0416], ["V", "6c", 0, 0, 0.4583], ["Te", "6c", 0, 0, 0.1041], ["Te", "6c", 0, 0, 0.1458], ["Te", "6c", 0, 0, 0.2708], ["Te", "6c", 0, 0, 0.3125]], "relaxed_in": "r²SCAN+rVV10", "starting_structure": "a calculated one from the Open Quantum Materials Database"}, "values": {"is_altermagnet": false, "largest_spin_moment_within_a_sphere_μB": 1.24, "best_other_order_less_best_altermagnet_meV_per_magnetic_atom": -2.0}, "ground_state": {"method": "r²SCAN+rVV10", "program": "dft", "energy_above_hull_meV_per_atom": 138, "magnetic_order": "antiferromagnetic", "kind_of_order_is_decided_in_this_method": false}, "notes_on_the_results": {"notes": ["In the calculated order, spins are parallel out to 6.27 Å, and opposed in all of the V1–V1 pairs at 6.89 Å and in all of the V2–V2 pairs at 6.90 Å. An element's sites are numbered as they come in the structure. The real crystal's pattern can be another.", "It isn't an altermagnet, since an inversion takes one spin's atoms to the other's, which makes the two spins' bands the same at every k-point. Of the orders that were searched, the best altermagnet lies within 4 meV per V of it, which is too close to rank. That compares the best order of each sort on the structure and k-points of the search's rougher runs, and so leaves out what each gains by relaxing. The two oppose about the same shares of the near pairs of spins, so a list of orders by those shares may show them as one.", "The remaining notes are on the crystal's structure and ground state.", "The crystal's relaxation moved far from the starting structure.", "The crystal's relaxation began in space group C222_1 with 12 atoms in the primitive cell, and ended within 0.03 Å of the higher symmetry of space group R-3m.", "The crystal lies 138 meV per atom above another structure of this formula, one built by analogy with a form of MnTe₂, in space group Pa-3.", "Another structure of this formula, one from the Materials Project in space group P-3m1, lies 34 meV per atom below the crystal.", "The magnetic order is undecided, since the lowest states are too close to rank with confidence.", "The ground state's bands, in r²SCAN+rVV10, touch or overlap only slightly, and that functional can close a real gap."]}}